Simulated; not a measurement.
{"formula": "PdCu4Zn15", "space_group": "P4/mmm", "property": "relaxed structure and formation energy", "method": {"name": "r²SCAN", "program": "dft", "known_error": "On alloys and other crystals with few anions or none in our tests, it missed measured formation enthalpies by 0.05 eV per atom and volumes by 1.5% on average. Its competing phases and elements may have used any of our builds. Put on one zero, their energies agreed within 0.13 meV per atom in nine of ten, but about one magnetic run in fifty ended in another state."}, "notes": ["A learned potential took the relaxation's first steps, and DFT finished it. No distortion of lower symmetry was looked for, except any that an order of spins or orbitals brings, so the crystal may be unstable against one.", "The hull is built from a list of measured and predicted phases of these elements, in the same method. Most of those were relaxed by a learned potential and then loosely by DFT, which in a few left the potential's cell as it was.", "In our tests the cohesive energies of 22 transition metals missed by 0.4 eV per atom on average, and a compound carries its elements' errors in proportion.", "The states at the Fermi level are averaged over about 0.1 eV.", "A label such as Cu1 counts that element's sites, in the structure's order.", "The formation energy is relative to fcc Pd (ferromagnetic in r²SCAN, unlike the real metal; the moments lower that metal by about 10 meV per Pd atom), fcc Cu and hcp Zn.", "Our list of phases has no other structure of this formula, so none was compared."], "values": {"formation_energy_eV_per_atom": -0.114, "energy_above_hull_meV_per_atom": 41, "cohesive_energy_eV_per_atom": 2.2, "band_gap_eV": 0.0, "states_at_fermi_level_per_eV_per_atom": 0.2, "unenhanced_sommerfeld_coefficient_mJ_per_K2_per_mol_of_atoms": 0.47, "density_g_per_cm3": 8.41, "volume_Å3_per_atom": 13.25, "magnetic_order": "none", "dimensions_of_bonding": 3, "is_polar": false, "nearest_neighbours_Å": {"Cu–Zn": 2.63, "Zn–Zn": 2.64, "Pd–Zn": 2.66}, "neighbours": {"Pd": "12 Zn (4 at 2.66 and 8 at 2.72 Å) [cuboctahedron]", "Cu1 and Cu2": "12 Zn at 2.63 to 2.66 Å [cuboctahedron]", "Zn1": "4 Pd at 2.66 Å and 8 Zn at 2.72 Å [cuboctahedron]", "Zn2, Zn3, Zn4 and Zn6": "8 Zn at 2.64 to 2.66 Å and 4 Cu at 2.63 to 2.66 Å [cuboctahedron]", "Zn5": "8 Zn (2 at 2.64, 4 at 2.66 and 2 at 2.72 Å), 2 Cu at 2.65 Å and 2 Pd at 2.72 Å [cuboctahedron]"}, "shortest_distances_of_other_pairs_Å": {"Cu–Cu": 3.7, "Pd–Pd": 3.76, "Pd–Cu": 3.83}, "lowest_mixture_of_other_formulas": [{"formula": "Cu17Zn35", "space_group": "P1", "share_of_atoms": 0.573, "formation_energy_eV_per_atom": -0.115, "structure_is_from": "the Materials Project"}, {"formula": "Pd2Zn11", "space_group": "I-43m", "share_of_atoms": 0.325, "formation_energy_eV_per_atom": -0.261, "structure_is_by_analogy": true}, {"formula": "CuZn7", "space_group": "P-6m2", "share_of_atoms": 0.102, "formation_energy_eV_per_atom": -0.048, "structure_is_from": "Alexandria"}], "energy_above_that_mixture_meV_per_atom": 41}, "structure": {"cell": {"a": 3.755, "c": 18.792}, "sites": [["Pd", "1a", 0, 0, 0], ["Cu", "2g", 0, 0, 0.2039], ["Cu", "2g", 0, 0, 0.4009], ["Zn", "1c", 0.5, 0.5, 0], ["Zn", "2e", 0, 0.5, 0.5], ["Zn", "2h", 0.5, 0.5, 0.2028], ["Zn", "2h", 0.5, 0.5, 0.4012], ["Zn", "4i", 0, 0.5, 0.1044], ["Zn", "4i", 0, 0.5, 0.3021]], "relaxed_in": "r²SCAN", "before_relaxation": {"source": "a calculated one from the Alexandria database", "space_group": "P4/mmm", "cell": {"a": 3.801, "c": 19.324}, "sites": [["Pd", "1a", 0, 0, 0], ["Cu", "2g", 0, 0, 0.2038], ["Cu", "2g", 0, 0, 0.4001], ["Zn", "1c", 0.5, 0.5, 0], ["Zn", "2e", 0, 0.5, 0.5], ["Zn", "2h", 0.5, 0.5, 0.2022], ["Zn", "2h", 0.5, 0.5, 0.4013], ["Zn", "4i", 0, 0.5, 0.1041], ["Zn", "4i", 0, 0.5, 0.3016]]}}, "notes_on_the_results": {"notes": ["No lower state came from starting with parallel spins."]}, "run_times": {"relaxation_and_ground_state": ["The learned potential PET-MAD, first guess at the structure, which DFT may not use (20 atoms): 11 s on 4 vCPUs (Intel Xeon).", "r²SCAN single point, 4 runs (20 atoms): from 17 s (36 k-points, spin-polarised) to 39 s (128 k-points, spin-polarised, light settings) on 4 vCPUs (Intel Xeon), summing to 98 s.", "r²SCAN single point (20 atoms, 800 k-points): 26 s on 16 vCPUs (Intel Xeon).", "r²SCAN relaxation (20 atoms, 144 k-points, 5 steps): 13 s on 16 vCPUs (Intel Xeon).", "r²SCAN single point with band energies (20 atoms, 256 k-points, bands at 100 k-points): 30 s on 16 vCPUs (AMD EPYC).", "Together these used 26 vCPU-minutes."]}}